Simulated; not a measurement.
{"formula": "YB2", "space_group": "P6/mmm", "property": "dilute substitutional solute", "of": {"solute": "Zn"}, "method": {"name": "r²SCAN supercell, relaxed in a fixed cell and corrected for its strain", "program": "our DFT code", "known_error": "In pure non-magnetic metals, plain r²SCAN missed 22 measured heats of solution by 0.13 eV on average and up to 0.5, 32 changes of volume by 0.6 Å³ and up to 3.8, with transition metals' the worst, and 18 bindings with a vacancy by 0.07 eV and up to 0.2, and all three heats at saturation were 0.3 to 0.7 eV too high; no compound was checked."}, "notes": ["One atom of Zn took the place of one of B or Y in a supercell of 54 atoms that repeats every 9.6 Å, and the atoms were relaxed in the fixed cell. Each of two unlike sites was calculated.", "Only the kinds of vacancy beside the solute were calculated, and the host's commonest may be another."], "caution": "Some of these results are doubtful; see the notes after them.", "values": {"replaces": "B", "heat_of_solution_from_its_element_eV": 0.98, "chemical_potential_of_the_replaced_atom_for_that_heat_from_its_element_eV": -0.94, "heat_of_solution_at_saturation_eV": 1.72, "change_of_volume_Å3_per_solute_atom": 11.5, "strongest_binding_with_a_neighbouring_vacancy_eV": 0.62, "that_vacancy_is_of": "B"}, "structure": {"cell": {"a": 3.299, "c": 3.866}, "sites": [["Y", "1a", 0, 0, 0], ["B", "2d", "1/3", "2/3", 0.5]], "relaxed_in": "r²SCAN", "starting_structure": "a measured one from the Crystallography Open Database"}, "ground_state": {"method": "r²SCAN", "program": "our DFT code", "energy_above_hull_meV_per_atom": 0, "magnetic_order": "none"}, "repeats": [{"of": "a solute", "report": ["Zn as a solute, by VASP in r²SCAN, with the atoms where our DFT code left them, and our DFT code's values in brackets: its heat of solution is 0.99 eV (0.98), its heat at saturation is 1.72 eV (1.72), it changes the volume by 11.5 Å³ (11.5) and its binding energy with the vacancy is 0.62 eV (0.62).", "Only the sites that gave those values were repeated. The repeat keeps the first calculation's atoms and supercell, so it doesn't show whether a lower form was missed, or test the supercell's size. It takes the first calculation's corrections for finer k-points and for the cell's swelling, its bulk modulus, and its chemical potentials as counted from the elements."], "run_times": {"this_calculation": ["Our DFT code, r²SCAN single point (3 atoms, 486 k-points): 4 s on 4 vCPUs (AMD EPYC)."]}}], "notes_on_the_results": {"notes": ["Its heat of solution on B is 0.98 eV, counted from hcp Zn (space group P6_3/mmc). That is for the growth of the host that favours the solute most, with a chemical potential, counted from the element at 0 K, of −0.94 eV for B, in equilibrium with elemental Y. The heat would be 2.91 eV on Y, in the growth that favours each. So those differences needn't be site preferences. The Zn prefers the site of B to that of Y by 2.01 eV where the host is grown poorest in B, and the site of B to that of Y by 1.89 eV where it is poorest in Y. At saturation the heat on B is 1.72 eV, with chemical potentials, counted from the elements at 0 K, of −0.69 eV for Zn and −0.90 eV for B, in equilibrium with solid Y₂B₅ (structure by analogy) and solid YZn from the Materials Project. That heat depends on how stable solid Y₂B₅ really is, for which only a predicted structure was used. The higher the heat at saturation, the less dissolves.", "With the Zn on B, relaxing moves the nearest atoms: 3 B by 0.20 Å outwards. The Zn stays on the site, and as nearest neighbours has 3 B at 2.11 Å. By the cell's stress and the host's bulk modulus, each atom of Zn would swell the crystal by 11.5 Å³, or 95% of a mean atom's volume. For the fixed cell's strain, 0.07 eV has been taken off its energy there. For a large misfit, larger cells changed the heats by up to 0.2 eV in our three tests, and may change them by more. This state has no moments, and no run started with one on the solute.", "On Y the Zn would change the volume by −7.5 Å³, and has 12 B at 2.42 to 3.10 Å.", "Its binding energy with a vacancy of B at 1.90 Å is 0.62 eV, so they attract. There the Zn, which is on B, moves 0.04 Å towards the empty site. That is counted from the solute and the vacancy in cells of their own, with every cell corrected for its strain.", "No site between the atoms was calculated. Each cell was relaxed again after the Zn, or a lone vacancy's neighbour, had been pushed 0.3 Å off its place, so that no symmetry could hold it. That lowered the cell's energy by 0.05 eV for the lone Zn on Y, and the results above are for that form. A lower form may still have been missed. Zero-point motion and the entropy of vibrations are left out."]}, "run_times": {"this_property": ["Our DFT code, r²SCAN single point, 3 runs (3 atoms, 3,888 k-points): 7 to 8 s each on 4 vCPUs (AMD EPYC), summing to 23 s.", "Our DFT code, r²SCAN single point, 5 runs (6×6×6 k-mesh): from 25 s (54 atoms) to 85 s (53 atoms) on 16 vCPUs (AMD EPYC), summing to 4.5 min.", "Our DFT code, r²SCAN relaxation in a fixed cell, 13 runs (3×3×3 k-mesh): from 10 s (54 atoms, 4 steps) to 36 s (54 atoms, 6 steps) on 16 vCPUs (AMD EPYC), summing to 4.9 min.", "Its runs, timed or not, include those on the perfect crystal, but not any shared ones behind its elements' energies and its competing phases."]}}